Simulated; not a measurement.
{"formula": "Na2ZrGe2O7", "space_group": "P-1", "property": "surface energy and band edges", "of": {"face": "(0 1 1)", "terminations": ["half a plane of Na, with O at 0.10 Å beneath it as cut", "half a plane of Na, with O at 0.64 Å beneath it as cut"]}, "method": {"name": "r²SCAN on a slab", "program": "dft"}, "notes": ["The cut leaves half of one plane on each side, and a face that ends in a whole plane can have very different values.", "The cut breaks 19.0 Na–O (2.32 to 3.16 Å) and 3.8 Ge–O (1.81 Å) bonds per nm², for the two new faces together.", "The slab's two sides differ, so its energy and stress are their means, and any pair of numbers is in the order of the terminations.", "The slab is bare and stoichiometric. A learned potential (PET-OMat) chose its cut.", "The remaining notes are on the crystal's structure and ground state.", "The gap in r²SCAN is typically 20 to 30% too narrow, by our tests."], "caution": "Some of these results are doubtful; see the notes after them.", "structure": {"cell": {"a": 5.641, "b": 6.65, "c": 9.157, "alpha": 70.23, "beta": 89.02, "gamma": 87.21}, "sites": [["Na", "2i", 0.2255, 0.4085, 0.1192], ["Na", "2i", 0.2699, 0.1571, 0.5055], ["Zr", "2i", 0.2678, 0.8014, 0.2771], ["Ge", "2i", 0.1977, 0.5529, 0.6644], ["Ge", "2i", 0.2755, 0.8536, 0.8561], ["O", "2i", 0.0471, 0.0202, 0.7532], ["O", "2i", 0.1021, 0.504, 0.3409], ["O", "2i", 0.2149, 0.5928, 0.8493], ["O", "2i", 0.2517, 0.7906, 0.5142], ["O", "2i", 0.2793, 0.7969, 0.0545], ["O", "2i", 0.4026, 0.3504, 0.6693], ["O", "2i", 0.4461, 0.0905, 0.2301]], "relaxed_in": "r²SCAN", "starting_structure": "a calculated one from the Materials Project", "slab": {"atoms": 144, "thickness_A": 18.4, "surface_cell": {"a": 9.32, "b": 11.28, "gamma": 91.0}}}, "values": {"mean_surface_energy_J_per_m2": null, "ionisation_energy_eV": null, "electron_affinity_eV": null}, "ground_state": {"method": "r²SCAN", "program": "dft", "energy_above_hull_meV_per_atom": 0, "magnetic_order": "none"}, "notes_on_the_results": {"notes": ["As cut, the slab has an electric field inside, from a polar cut or from charge that passes between its sides, and it wasn't relaxed. Another termination of this face needn't have one. Such a field tilts a slab's levels, and makes its energy depend on its thickness. So its figures are unreliable, and none is given as a value."], "on_the_method": {"known_error": "None applies, since it gives no value."}}, "run_times": {"this_property": ["The learned potential PET-OMat, first guess at the structure, which DFT may not use (24 atoms): 9 s on 4 vCPUs (AMD EPYC).", "The learned potential PET-OMat, screening and relaxations of candidate slabs, 3 runs (at most 128 atoms): from 2.4 min (1 face) to 21 min (16 faces) on 16 vCPUs, summing to 31 min.", "r²SCAN relaxation in a fixed cell, 2 runs (72 atoms, 4 k-points, cell with vacuum, 6 steps): 49 to 53 s each on 4 vCPUs (AMD EPYC 9R45).", "r²SCAN relaxation in a fixed cell, 6 runs (cell with vacuum): from 32 s (48 atoms, 6 k-points, 8 steps) to 92 s (72 atoms, 6 k-points, 9 steps) on 16 vCPUs (Intel Xeon), summing to 5.9 min.", "r²SCAN single point, 4 runs: from 15 s (24 atoms, 48 k-points) to 64 s (72 atoms, 9 k-points, cell with vacuum) on 4 vCPUs, summing to 2.7 min.", "r²SCAN single point, 19 runs: from 6 s (48 atoms, 6 k-points, cell with vacuum) to 17 min (144 atoms, 30 k-points, cell with vacuum) on 16 vCPUs, summing to 44 min.", "r²SCAN single point with band energies, 4 runs (cell with vacuum): from 63 s (72 atoms, 12 k-points, bands at 22 k-points) to 3.4 min (120 atoms, 9 k-points, bands at 17 k-points) on 16 vCPUs, summing to 7.1 min.", "r²SCAN single point with band energies, 2 runs (24 atoms, bands at 1 k-point): 22 s (18 k-points) and 23 s (24 k-points) on 4 vCPUs (Intel Xeon).", "HSE06 single point, 5 runs: from 21 s (24 atoms, 18 k-points) to 3.0 min (48 atoms, 6 k-points, cell with vacuum) on 16 vCPUs, summing to 7.3 min.", "Together these used 26 vCPU-hours.", "These runs were for 7 cuts of its faces together."]}}